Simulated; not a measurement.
{"formula": "Ti5TaFe4", "space_group": "P4/mmm", "property": "magnetic ground state among collinear orders", "method": {"name": "r²SCAN", "program": "dft", "known_error": "On metals of V to Ni other than oxides and halides in our tests, it told rightly whether a magnet has a net moment or is an antiferromagnet in 82 of 96, made strong magnets' net moments 14% too large on average, and gave moments to 13 of 22 that have no magnetic order. Its competing phases and elements may have used any of our builds. Put on one zero, their energies agreed within 0.13 meV per atom in nine of ten, but about one magnetic run in fifty ended in another state."}, "notes": ["The values leave out spin–orbit coupling.", "r²SCAN puts the magnetic metals Cr, Fe and Co too low in energy beside many of their compounds, so one that has been made can seem unstable, most of all where that element is among its competing phases."], "values": {"magnetic_order": "none", "kind_of_order_is_decided_in_this_method": true, "net_moment_μB_per_formula_unit": 0.0}, "structure": {"cell": {"a": 2.949, "c": 15.705}, "sites": [["Ti", "1a", 0, 0, 0], ["Ti", "2g", 0, 0, 0.1868], ["Ti", "2g", 0, 0, 0.3733], ["Ta", "1d", 0.5, 0.5, 0.5], ["Fe", "2h", 0.5, 0.5, 0.0935], ["Fe", "2h", 0.5, 0.5, 0.2806]], "relaxed_in": "r²SCAN", "starting_structure": "a calculated one from the Alexandria database"}, "ground_state": {"method": "r²SCAN", "program": "dft", "energy_above_hull_meV_per_atom": 25}, "notes_on_the_results": {"notes": ["No lower state came from starting with parallel or opposed spins. The first, coarse run had moments, which died in the relaxation."]}}